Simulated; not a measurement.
{"formula": "La3IrBiO", "space_group": "P2_1/m", "property": "Mössbauer parameters", "of": {"nucleus": "193Ir"}, "method": {"name": "r²SCAN+rVV10", "program": "dft", "known_error": "These runs use's own PAW data, which differ from the ground state's."}, "notes": ["Spin–orbit coupling is left out, which can move the gradients at and beside Ir and Bi. In our tests it moved some heavy elements' by next to nothing, and Bi's in Bi₂Se₃ by over half."], "values": {"sites": {"Ir": {"isomer_shift_mm_per_s": 3.65, "quadrupole_splitting_mm_per_s": -1.96, "Vzz_1e21_V_per_m2": -11.7, "asymmetry": 0.74, "Vzz_axis": "at 48° to its shortest bond (to La)"}}}, "structure": {"cell": {"a": 8.994, "b": 4.284, "c": 9.397, "beta": 103.87}, "sites": [["La", "2e", 0.0648, 0.25, 0.3455], ["La", "2e", 0.3263, 0.25, 0.973], ["La", "2e", 0.6259, 0.25, 0.3516], ["Ir", "2e", 0.1584, 0.25, 0.654], ["Bi", "2e", 0.6801, 0.25, 0.7339], ["O", "2e", 0.5848, 0.25, 0.0927]], "relaxed_in": "r²SCAN+rVV10", "starting_structure": "a calculated one from the Alexandria database"}, "ground_state": {"method": "r²SCAN+rVV10", "program": "dft", "energy_above_hull_meV_per_atom": 83, "magnetic_order": "none"}, "notes_on_the_results": {"notes": ["The parameters are for atoms at rest. Velocities are for the γ ray of 73 keV. The splitting has the sign of eQVzz, for the ground level's tabulated quadrupole moment Q of +751 mb (Stone, IAEA, INDC(NDS)-0833, 2021).", "At Ir, a coarser mesh of k-points changes the quadrupole splitting by 0.15 mm/s.", "By Löwdin's projections in the DFT code, Ir's d orbitals hold 8.22 electrons, and dxy + dx²−y² − (dxz + dyz)/2 − dz² is −0.02, with z along the axis of Vzz. These counts move charge from anions to cations, so they compare only between sites with like neighbours, and to about 0.03 electron. A positive imbalance makes Vzz more positive, but uneven p orbitals, which aren't counted, often outweigh it.", "The isomer shift is against Ir metal, from the density at the nucleus by a straight line that is fitted to the measured shifts of 7 sites. So few sites make the known error itself unsure, and five of them are complex ions, which we calculated in salts of our own choice."]}, "run_times": {"this_property": ["r²SCAN+rVV10 single point with electric field gradients (12 atoms, 560 k-points): 8.4 min on 4 vCPUs (Intel Xeon).", "r²SCAN+rVV10 single point with electric field gradients on a coarser k-mesh as a check (12 atoms, 252 k-points): 2.1 min on 4 vCPUs (Intel Xeon).", "r²SCAN+rVV10 single point (12 atoms, 252 k-points): 31 s on 16 vCPUs (AMD EPYC).", "Together these used 50 vCPU-minutes."]}}